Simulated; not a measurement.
{"formula": "BaAgAsS4", "space_group": "I-4", "property": "lattice thermal conductivity", "of": {"temperature_K": 300}, "method": {"name": "harmonic phonons by finite displacements in r²SCAN+rVV10", "program": "Our DFT code for the forces and phonopy 4.13 for the interpolation, with our own scripts for the force constants and sums", "known_error": "In our tests of r²SCAN, 11 of 136 crystals with a measured structure had an imaginary mode, and in 7 crystals whose lowest mode was at 20i to 73i cm⁻¹, VASP's lay within 9 cm⁻¹ of it."}, "notes": ["Wavevectors q are in the reciprocal axes of the conventional cell.", "The remaining notes are on the crystal's structure and ground state.", "r²SCAN+rVV10 puts Cu's and Ag's filled d levels too high, so such a compound's gap is typically 0.6 to 1.1 eV too narrow, and can close."], "caution": "Some of these results are doubtful; see the notes after them.", "values": {"conductivity_W_per_m_K": null}, "structure": {"cell": {"a": 7.256, "c": 7.755}, "sites": [["Ag", "2a", 0, 0, 0], ["Ba", "2b", 0, 0, 0.5], ["As", "2c", 0, 0.5, 0.25], ["S", "8g", 0.1526, 0.2802, 0.121]], "relaxed_in": "r²SCAN+rVV10", "starting_structure": "a calculated one from the Alexandria database"}, "ground_state": {"method": "r²SCAN+rVV10", "program": "our DFT code", "energy_above_hull_meV_per_atom": 133, "magnetic_order": "none"}, "notes_on_the_results": {"notes": ["No conductivity was calculated, since the Boltzmann equation needs every phonon to be real.", "There are imaginary modes at 4 of the 4 wavevectors that were calculated. The lowest calculated mode is 54i cm⁻¹ at the zone-boundary point q = (0, 0, 1). It has 85% of its kinetic energy on S and 12% on Ba. S moves furthest. So the crystal would distort at 0 K, unless zero-point motion prevents it. Heat can make such a structure stable, which harmonic phonons can't show."]}, "run_times": {"this_property": ["Our DFT code, r²SCAN+rVV10 single point, 13 runs (7 atoms, 128 k-points): 22 to 33 s each on 4 vCPUs (Intel Xeon), summing to 6.1 min.", "Our DFT code, r²SCAN+rVV10 single point, 38 runs (14 atoms, 64 k-points): 9 to 22 s each on 16 vCPUs, summing to 7.8 min.", "Our DFT code, r²SCAN DFPT permittivity and Born charges with their ground state (7 atoms, 72 k-points, further k-points of its own for the field's response): 12 s on 16 vCPUs (AMD EPYC).", "phonopy, phonon spectrum and thermal properties from given force constants (7 atoms): 2 s on 4 vCPUs (AMD EPYC).", "phonopy, phonon density of states from given force constants (7 atoms): 1 s on 4 vCPUs (AMD EPYC).", "Together these used 2.5 vCPU-hours."]}}